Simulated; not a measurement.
{"formula": "Na3NpF7", "space_group": "Cm", "property": "magnetic ordering temperature, exchange couplings and magnons", "method": {"name": "r²SCAN+U (U = 1 eV on Np) fit to collinear orders' energies, with a classical Monte Carlo", "program": "The DFT code and UppASD 6.0.2", "known_error": "Our tests had too few crystals with such spins to give its error."}, "notes": ["These values belong to the calculated collinear order, which may well not be the real one, and another order would have others.", "The couplings are from the energies of collinear orders, with the relaxed crystal held. 10 runs were made, in cells of up to 22 atoms. The k-meshes have 30 to 36 points.", "The remaining notes are on the crystal's structure and ground state.", "The ground state's moments on neptunium are the spins alone, without the orbital moments that spin–orbit coupling brings. The real moments on neptunium, and their order, may be quite different, or they may vanish.", "With spin–orbit coupling a gap in r²SCAN+U is usually too narrow, so it needn't be nearer the real one than the gap without.", "r²SCAN+U can choose the wrong magnetic order, or give one to a crystal that really has none."], "caution": "The crystal's structure or ground state is in some doubt; see the notes after the results.", "values": {"curie_temperature_K": null}, "structure": {"cell": {"a": 8.163, "b": 7.507, "c": 6.655, "beta": 125.91}, "sites": [["Na", "2a", 0, 0, 0], ["Na", "4b", 0.0687, 0.2272, 0.5607], ["Np", "2a", 0.5509, 0, 0.0085], ["F", "2a", 0.2297, 0, 0.8829], ["F", "2a", 0.6575, 0, 0.758], ["F", "2a", 0.8909, 0, 0.2716], ["F", "4b", 0.106, 0.2801, 0.2552], ["F", "4b", 0.42, 0.2365, 0.7598]], "relaxed_in": "r²SCAN+U (U = 1 eV on Np)", "starting_structure": "a calculated one from the Alexandria database"}, "ground_state": {"method": "r²SCAN+U", "program": "dft", "energy_above_hull_meV_per_atom": 32, "magnetic_order": "ferromagnetic", "kind_of_order_is_decided_in_this_method": false}, "notes_on_the_results": {"notes": ["Because of the f moments of Np, none of the figures below is given as a value.", "They are fitted to E = −Σ J e·e over pairs of unit vectors, so a positive J favours parallel spins. There are 5 couplings, out to 7.5 Å, which take in those of longer bonds. They have as many terms as there are energies, so nothing tests the fit. The spins are Np 3.0 μB, by the orders' net moments. Spin–orbit coupling is left out, and the functional describes the f moments of Np badly, so what follows may be far from the truth.", "No coupling reaches 0.01 meV, so its spins are as good as free, and there are no values.", "The remaining notes are on the crystal's structure and ground state.", "The magnetic order is undecided, since the lowest states are too close to rank with confidence."]}, "run_times": {"this_property": ["r²SCAN+U single point, 8 runs (22 atoms, spin-polarised): from 20 s (36 k-points) to 65 s (32 k-points) on 16 vCPUs (Intel Xeon), summing to 5.0 min.", "r²SCAN+U single point, 2 runs (22 atoms, 30 k-points, spin-polarised): 2.2 to 2.8 min each on 4 vCPUs (Intel Xeon).", "Together these used 99 vCPU-minutes."]}}